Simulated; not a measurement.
{"material": "amorphous Nb₇₈Ge₂₂", "nominal_atomic_percent": {"Ge": 22.0, "Nb": 78.0}, "how_its_cells_were_made": "The learned potential PET-MAD-S 1.6 cooled 6 melts of about 100 atoms (starting temperature 2100 to 2500 K) at 16 to 20 K/ps, with its pressure corrected to DFT's, to 45% of their starting temperature, and then to 300 K in a few ps. VASP, in r²SCAN at one k-point, without spin, then relaxed each glass's atoms and volume at 0 K. So fast a quench leaves more disorder than a real glass has, and the composition may really crystallise or unmix.", "cells": 6, "density": {"method": "The volume that VASP's r²SCAN gave after the learned potential's quench.", "known_error": "Against 31 measured amorphous metals it was 3% high on average, and its root-mean-square error in a change was 9%.", "g_per_cm3": 8.27}, "resistivity": {"method": "Calculated by the Kubo–Greenwood formula, in r²SCAN without spin, by our plane-wave PAW DFT code, at 500 eV on a shifted 3×3×3 mesh. The formula's delta function is broadened to a half-width of 0.1 eV at 1/e of its height. The cells' conductivities are averaged over the axes and then over the cells. The structure is VASP's relaxed one, with no thermal motion, so the temperature enters only by the Fermi function. Spin–orbit coupling, localisation beyond the cell, and a real sample's impurities, voids and surfaces are left out.", "known_error": "It narrowly missed our bar on 93 measured amorphous metals with under 40% of Mn, Fe and Co. It was about 10% low on average, and the root-mean-square error of the logarithm was 26% (32% among films), against 53% for one constant. By a split made afterwards, the 71 that are based on transition metals give 21% against 28%, with 83% of clearly different pairs in the right order, where our bar is 85%. All ten that measure over 300 µΩ cm came out at 0.4 to 0.7 of that. Only one of the 93 held nitrogen, and none was a boride or phosphide of an early transition metal.", "numerical_tests": "In tests on other cells, a 4×4×4 mesh moved seven resistivities by −2 to +7%. In PBEsol, 200 atoms moved three glasses' by about 1%, and raised a better conductor's by 19%. Our own sum on VASP's matrix elements agreed within 3% in three cells, in r²SCAN and PBEsol.", "cautions": ["Some of these results are doubtful; see the notes after them."], "at_300_k_microohm_cm": 155.0, "its_standard_error_over_the_cells": 3.0, "by_cell_microohm_cm": {"1": 155.0, "2": 152.0, "3": 165.0, "4": 148.0, "5": 151.0, "6": 161.0}, "at_other_broadenings_microohm_cm": {"0.05 eV": 160.0, "0.2 eV": 149.0, "0.4 eV": 144.0}, "notes_on_the_results": {"cautions": ["In cells 1, 3 and 6, the program found no broadening at which the conductivity is level at 300 K.", "Among the checked alloys that were calculated at 100 to 200 µΩ cm, one constant did as well as this method (22%), so a small difference from another such alloy may not be real."]}}, "thermal_conductivity": {"method": "The electrons' part is from the same Kubo–Greenwood sums, in r²SCAN without spin, by our plane-wave PAW DFT code. The vibrations' part is by the harmonic theory of Allen and Feldman, in r²SCAN without spin, by our plane-wave PAW DFT code. That relaxed the atoms of cells 1 and 2 again, and found the force constants by perturbation theory, at 500 eV and Γ with the levels smeared by 0.2 eV. They were interpolated to 4×4×4 wavevectors, and the theory's delta function was given a standard deviation of 0.54 to 0.55 meV. The structure is frozen at every temperature. Anharmonicity and the long free paths of sound waves are left out.", "known_error": "It failed our check on 17 totals from laboratories, with a root-mean-square error of the logarithm of 44%, against 42% for a guess from one resistivity for all. Without one paper's three Fe–Sn films, whose values are indirect, those are 27 and 39%. By a split made afterwards, the seven non-magnetic ones, all bulk glasses of Zr or Pd, give 9 and 15%, but are too few to judge by. The electrons' part has the resistivity's error. In five non-magnetic glasses the vibrations' part was 0.4 to 0.8 of what the measured total leaves after the Wiedemann–Franz law. Only room temperature was compared.", "cautions": ["Some of these results are doubtful; see the notes after them."], "total_at_300_k_w_per_m_k": 5.44, "electrons_part_at_300_k_w_per_m_k": 4.75, "their_lorenz_number_v2_per_k2": 2.45e-08, "vibrations_part_at_300_k_w_per_m_k": 0.69, "total_by_temperature_w_per_m_k": {"100 K": 2.1, "150 K": 2.97, "200 K": 3.8, "250 K": 4.62, "300 K": 5.44, "400 K": 7.1, "500 K": 8.78, "600 K": 10.5}, "notes_on_the_results": {"cautions": ["In cell 1, some interpolated modes away from Γ are imaginary, and are left out."]}}, "thermopower": {"method": "The same Kubo–Greenwood sums, in r²SCAN without spin, by our plane-wave PAW DFT code.", "known_error": "It isn't converged in the mesh or the broadening, and halving or doubling that flipped its sign in about a third of 270 alloys. In three papers' nine glasses, eight of them based on Ca or Ga, its sign was right, and its root-mean-square error was 4 µV/K, against 6 for guessing zero. It didn't follow their changes with composition.", "at_300_k_microvolt_per_k": 3.3, "its_standard_error_over_the_cells": 1.0, "at_other_broadenings_microvolt_per_k": {"0.05 eV": 3.3, "0.2 eV": 2.0}}, "density_of_states": {"method": "Our sums over the same levels, in r²SCAN without spin, by our plane-wave PAW DFT code, each broadened by exp(−x²/s²) with s = 0.15 eV, and counting both spins.", "known_error": "It wasn't checked against measurements. A measured Sommerfeld coefficient is larger than the bare one, by the electrons' coupling to vibrations and spins.", "at_the_fermi_level_per_ev_and_atom": 0.72, "bare_sommerfeld_coefficient_mj_per_k2_and_mole_of_atoms": 1.7, "by_depth_below_the_fermi_level_per_ev_and_atom": {"0.5 eV": 0.91, "1 eV": 1.08, "1.5 eV": 1.16, "2 eV": 1.11, "2.5 eV": 0.94, "3 eV": 0.79, "3.5 eV": 0.67, "4 eV": 0.56, "4.5 eV": 0.49, "5 eV": 0.45, "5.5 eV": 0.11, "6 eV": 0.0, "6.5 eV": 0.0, "7 eV": 0.0, "7.5 eV": 0.0, "8 eV": 0.0}}, "thermodynamics": {"method": "Our harmonic sums over the modes of cells 1 and 2, in r²SCAN without spin, by our plane-wave PAW DFT code, at constant volume and with no part for electrons or spins.", "known_error": "They weren't checked against measurements. They leave out anharmonicity, expansion, the glass transition and the configurational entropy.", "heat_capacity_j_per_g_k": {"100 K": 0.179, "150 K": 0.226, "200 K": 0.248, "250 K": 0.259, "300 K": 0.266, "400 K": 0.273, "500 K": 0.276, "600 K": 0.278}, "vibrational_entropy_at_300_k_j_per_k_and_mole_of_atoms": 33.7, "zero_point_energy_mev_per_atom": 30.9}, "run_times": ["r²SCAN ground state and Kubo–Greenwood sums in our DFT code, 6 runs (100 atoms): 269 to 360 s each on 16 vCPUs (AMD EPYC).", "r²SCAN relaxation, perturbation theory and Allen–Feldman sums in our DFT code, 2 runs (100 atoms): 650 to 828 s each on 16 vCPUs (AMD EPYC)."]}